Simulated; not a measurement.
{"formula": "AsSO5", "space_group": "P-1", "property": "spin–orbit splittings at the band edges", "method": {"name": "r²SCAN with spin–orbit coupling", "program": "dft", "known_error": "In our tests on 11 semiconductors with no atom heavier than tellurium, r²SCAN's split-off energies were typically 5% under the measured ones (in Carrier and Wei, arXiv:cond-mat/0403409), while its gaps are usually too narrow, and its spin splittings have had only one test against measurement (Sakano et al., arXiv:1205.3005)."}, "notes": ["The bands, and so the gap, were made self-consistent with spin–orbit coupling, with no atom moved.", "The crystal has an inversion, which with time reversal keeps every level twofold, so no band's spins are split.", "Coordinates of k are in the reciprocal axes of the conventional cell.", "The remaining notes are on the crystal's structure and ground state.", "The gap in r²SCAN is typically 20 to 30% too narrow, by our tests."], "values": {"r²SCAN_gap_without_the_coupling_eV": 2.18, "r²SCAN_gap_with_the_coupling_eV": 2.17, "valence_top_at": "zone-boundary point k = (0, 0.5, −0.5)", "conduction_bottom_at": "zone-boundary point k = (0, 0.5, −0.5)", "valence_spin_splitting_meV": 0, "valence_spin_splitting_coefficient_α_eV_Å": 0, "conduction_spin_splitting_meV": 0, "conduction_spin_splitting_coefficient_α_eV_Å": 0}, "structure": {"cell": {"a": 5.069, "b": 5.497, "c": 6.893, "alpha": 107.24, "beta": 105.12, "gamma": 99.22}, "sites": [["As", "1a", 0, 0, 0], ["As", "1b", 0, 0, 0.5], ["S", "2i", 0.342, 0.665, 0.2579], ["O", "2i", 0.0966, 0.942, 0.7317], ["O", "2i", 0.1154, 0.6791, 0.3611], ["O", "2i", 0.3164, 0.389, 0.1416], ["O", "2i", 0.3223, 0.8189, 0.1153], ["O", "2i", 0.3799, 0.227, 0.5622]], "relaxed_in": "r²SCAN", "starting_structure": "a calculated one from the Alexandria database"}, "ground_state": {"method": "r²SCAN", "program": "dft", "energy_above_hull_meV_per_atom": 99, "magnetic_order": "none"}, "notes_on_the_results": {"notes": ["Without the coupling, neither edge is a threefold level that lies clear of the other bands, so no split-off energy is given."]}, "run_times": {"this_property": ["r²SCAN+SOC single point with band energies (14 atoms, 60 k-points, with a search for the band edges over many further k-points): 15 s on 16 vCPUs (AMD EPYC)."]}}